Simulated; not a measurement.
{"material": "ZrAu4", "space_group": "Pnma (62)", "method": "Plane-wave PAW DFT in our DFT code, on a perfect, fully ordered crystal, which may really be disordered, or stable only at another pressure or temperature. The main method, r²SCAN, relaxed it at 0 K within its space group, and searched its primitive cell for a lower electronic or magnetic state. Its Fermi surface is in r²SCAN, PBEsol, LAK (the meta-GGA of Lebeda, Aschebrock and Kümmel), HSE06 and r²SCAN with spin–orbit coupling, all from that structure and any moments, with no further search. Spin–orbit coupling is left out unless it's named. The interpolated bands were cut into sheets at a row of energies, for a thermal mean at 295 K, and Chambers's formula was summed over the electrons' semiclassical orbits on them, without magnetic breakdown. Except in any section on phonons, the scattering isn't calculated. Every state is assumed to have either the same mean free path λ or the same relaxation time, whose size then cancels from the weak-field Hall coefficient. In r²SCAN with spin–orbit coupling the sheets are the program's coarser ones, since the run with the usual ones failed. The Hall tensors for assumed scattering in r²SCAN with spin–orbit coupling, at 295 K, and any bands' parts of them, come instead from further runs, in which our own code summed the weak-field limit of Chambers's formula over the sheets' triangles, with no orbits. Those sheets were cut at the usual accuracy.", "definitions": "The Hall tensor R is that of E = (R B) × J, and is negative for electrons. Its mean is a third of its trace. The Hall density is 1/|eR|, from that mean, and counts the carriers only for a single round pocket. ρλ is the resistivity times an equal path, and its mean is that of the mean conductivity. The Hall mobility is the size of the mean R over the mean resistivity, so in an anisotropic metal it mixes directions. It's left out where the anisotropy is extreme, or puts it above the mobility for every choice of axes. The ballistic conductance is per area of the named plane. x lies along a, y in the plane of a and b, and z at right angles to both.", "tests": "Our tests, as shares of a Hall tensor's largest component (or of 0.5e-10 m³/C, if that is more), for assumed scattering: in the main method, finer meshes and sheets moved about 4,000 metals' tensors at 0 K by a median 0.3%, about one in 100 by over 10%, and the worst by 56%. Our own sum over the triangles stands in for the orbits where the usual sheets failed, where ρλ differs over tenfold between directions, or where the tensors at 0 and 295 K lie very far apart. In PBEsol, VASP with BoltzTraP2 repeated 131 cells of up to 8 atoms within a median 2.5% for equal paths and 5% for equal times, though a tenth were over about 20% off, and the worst 73%. The finer settings moved the mean transverse magnetoresistance at 100 T nm by a median 0.3% of itself and up to 20%, where it's over 0.001%. HSE06's k-mesh is twice as coarse as the others', and neither it nor the phonons' meshes were tested.", "lab_check": "Our Hall coefficients missed their lab check, which was fixed beforehand for equal paths. In 15 nonmagnetic compounds at room temperature, two of them silicides and none an aluminide, the main method's differed from the measured ones by a median 59%, with one sign wrong, and 5 of 14 elements' signs were wrong too. For equal times the compounds' differed by 57%, with no sign wrong. With the phonons' own scattering they differed by 39%, with no sign wrong, in the 14 that gave a value. Most of the measurements are of films or were read off figures, and three doubtful ones were left out. Other studies of three of our worst misses, which we looked for only afterwards, differ from those used by up to tenfold and lie nearer to ours, so these figures may overstate our errors up to twofold.", "series": ["The Au–Zr system: Hall coefficients"], "doubts": ["Some of these results are doubtful; see the notes after them."], "with_the_phonons'_scattering": "Its phonons weren't calculated, so its stability is unchecked too.", "Hall_coefficient_at_295_K_for_assumed_scattering_1e-10_m3_C": {"r²SCAN": {"equal_mean_free_paths": {"field along a": -4.23, "field along b": -0.35, "field along c": -1.19, "mean": -1.92}, "equal_relaxation_times": {"field along a": -7.15, "field along b": -7.5, "field along c": -4.3, "mean": -6.32}}, "PBEsol": {"equal_mean_free_paths": {"field along a": -3.48, "field along b": -1.15, "field along c": -1.23, "mean": -1.96}, "equal_relaxation_times": {"field along a": -6.84, "field along b": -8.01, "field along c": -4.0, "mean": -6.29}}, "LAK": {"equal_mean_free_paths": {"field along a": -4.65, "field along b": 0.627, "field along c": -0.999, "mean": -1.67}, "equal_relaxation_times": {"field along a": -7.57, "field along b": -6.02, "field along c": -4.59, "mean": -6.06}}, "HSE06": {"equal_mean_free_paths": {"field along a": -2.68, "field along b": -1.04, "field along c": -0.699, "mean": -1.48}, "equal_relaxation_times": {"field along a": -6.07, "field along b": -9.03, "field along c": -4.37, "mean": -6.49}}, "r²SCAN with spin–orbit coupling": {"equal_mean_free_paths": {"field along a": -2.25, "field along b": -2.17, "field along c": -1.79, "mean": -2.07}, "equal_relaxation_times": {"field along a": -6.49, "field along b": -10.5, "field along c": -4.48, "mean": -7.16}}}, "its_mean_for_equal_paths": {"sign": "All 5 methods with a value have it negative, though they share that assumption.", "range_across_methods_1e-10_m3_C": 0.59, "as_percent_of_their_mean_size": 32.0}, "from_that_mean": {"r²SCAN": {"sign": "as of electrons", "Hall_density_1e22_per_cm3": 3.25, "Hall_density_per_atom": 0.586, "Hall_mobility_for_each_nm_of_path_cm2_V_s": 0.918}, "PBEsol": {"sign": "as of electrons", "Hall_density_1e22_per_cm3": 3.19, "Hall_density_per_atom": 0.577, "Hall_mobility_for_each_nm_of_path_cm2_V_s": 0.928}, "LAK": {"sign": "as of electrons", "Hall_density_1e22_per_cm3": 3.73, "Hall_density_per_atom": 0.674, "Hall_mobility_for_each_nm_of_path_cm2_V_s": 0.794}, "HSE06": {"sign": "as of electrons", "Hall_density_1e22_per_cm3": 4.23, "Hall_density_per_atom": 0.764, "Hall_mobility_for_each_nm_of_path_cm2_V_s": 0.693}, "r²SCAN with spin–orbit coupling": {"sign": "as of electrons", "Hall_density_1e22_per_cm3": 3.02, "Hall_density_per_atom": 0.545, "Hall_mobility_for_each_nm_of_path_cm2_V_s": 0.918}}, "by_band_in_r²SCAN_for_equal_paths": {"about": "The bands near the Fermi level, upwards in energy, but for those with next to no part. Two that a screw axis sticks together on a face of the zone count as one.", "bands": [{"percent_of_the_conductivity": 46.6, "part_of_the_mean_Hall_coefficient_1e-10_m3_C": 2.07}, {"percent_of_the_conductivity": 42.4, "part_of_the_mean_Hall_coefficient_1e-10_m3_C": -1.75}, {"percent_of_the_conductivity": 11.0, "part_of_the_mean_Hall_coefficient_1e-10_m3_C": -2.25}]}, "magnetoresistance": {"about": "The rise of the resistivity in a field, in % and to no finer than 0.001, for equal paths. It depends only on the field times the path. A mean is over fields and currents along x, y and z. These values have no lab check.", "transverse_mean": {"r²SCAN": {"100 T nm": 2.0, "1000 T nm": 49.0}, "PBEsol": {"100 T nm": 2.2, "1000 T nm": 51.0}, "LAK": {"100 T nm": 2.0, "1000 T nm": 48.0}, "HSE06": {"100 T nm": 2.1, "1000 T nm": 51.0}, "r²SCAN with spin–orbit coupling": {"100 T nm": 2.6, "1000 T nm": 70.0}}, "longitudinal_mean": {"r²SCAN": {"100 T nm": 1.1, "1000 T nm": 20.0}, "PBEsol": {"100 T nm": 1.2, "1000 T nm": 21.0}, "LAK": {"100 T nm": 0.96, "1000 T nm": 19.0}, "HSE06": {"100 T nm": 1.2, "1000 T nm": 21.0}, "r²SCAN with spin–orbit coupling": {"100 T nm": 0.93, "1000 T nm": 14.0}}, "in_r²SCAN_at_100_T_nm": {"field along x": {"current along x": 1.1, "current along y": 1.1, "current along z": 2.6}, "field along y": {"current along x": 2.4, "current along y": 0.76, "current along z": 2.4}, "field along z": {"current along x": 2.3, "current along y": 1.4, "current along z": 1.3}}}, "Fermi_surface": {"r²SCAN": {"rho_lambda_1e-16_ohm_m2": {"along a": 24.2, "along b": 16.5, "along c": 24.3, "mean": 20.9}, "mean_speed_1e5_m_s": 5.5, "ballistic_conductance_1e15_S_m2": {"(001)": 0.328, "(100)": 0.323, "(010)": 0.418, "(110)": 0.384, "(101)": 0.321, "(011)": 0.406, "(111)": 0.379}}, "PBEsol": {"rho_lambda_1e-16_ohm_m2": {"along a": 23.5, "along b": 16.2, "along c": 26.3, "mean": 21.1}, "mean_speed_1e5_m_s": 5.26, "ballistic_conductance_1e15_S_m2": {"(001)": 0.315, "(100)": 0.329, "(010)": 0.423, "(110)": 0.388, "(101)": 0.325, "(011)": 0.41, "(111)": 0.383}}, "LAK": {"rho_lambda_1e-16_ohm_m2": {"along a": 24.9, "along b": 17.2, "along c": 22.8, "mean": 21.1}, "mean_speed_1e5_m_s": 5.47, "ballistic_conductance_1e15_S_m2": {"(001)": 0.338, "(100)": 0.316, "(010)": 0.406, "(110)": 0.374, "(101)": 0.316, "(011)": 0.396, "(111)": 0.371}}, "HSE06": {"rho_lambda_1e-16_ohm_m2": {"along a": 24.7, "along b": 15.8, "along c": 26.8, "mean": 21.3}, "mean_speed_1e5_m_s": 6.2, "ballistic_conductance_1e15_S_m2": {"(001)": 0.311, "(100)": 0.316, "(010)": 0.429, "(110)": 0.386, "(101)": 0.314, "(011)": 0.413, "(111)": 0.381}}, "r²SCAN with spin–orbit coupling": {"rho_lambda_1e-16_ohm_m2": {"along a": 24.6, "along b": 15.6, "along c": 35.2, "mean": 22.5}, "mean_speed_1e5_m_s": 5.37, "ballistic_conductance_1e15_S_m2": {"(001)": 0.256, "(100)": 0.308, "(010)": 0.418, "(110)": 0.381, "(101)": 0.303, "(011)": 0.403, "(111)": 0.373}}}, "at_0_K": {"Hall_coefficient_1e-10_m3_C": {"r²SCAN": {"equal_mean_free_paths": {"field along a": -4.38, "field along b": 0.421, "field along c": -1.33, "mean": -1.76}, "equal_relaxation_times": {"field along a": -7.07, "field along b": -7.62, "field along c": -4.27, "mean": -6.32}}}, "largest_change_of_a_component_with_finer_meshes_and_sheets_in_r²SCAN": {"equal_mean_free_paths": {"1e-10_m3_C": 0.008, "percent_of_the_largest_component": 0.2}, "equal_relaxation_times": {"1e-10_m3_C": 0.017, "percent_of_the_largest_component": 0.2}}}, "copper_calculated_likewise": {"Hall_coefficient_at_295_K_1e-10_m3_C": {"with_the_phonons'_scattering": {"r²SCAN": -0.399, "PBEsol": -0.389, "RPBE": -0.477}, "equal_mean_free_paths": {"r²SCAN": -0.357, "PBEsol": -0.358, "LAK": -0.35, "HSE06": -0.375}, "equal_relaxation_times": {"r²SCAN": -0.452, "PBEsol": -0.453, "LAK": -0.444, "HSE06": -0.472}}, "transverse_magnetoresistance_at_100_T_nm_percent": {"r²SCAN": 0.027, "PBEsol": 0.027, "LAK": 0.027, "HSE06": 0.028}}, "structure_in_r²SCAN": {"conventional_cell": {"lengths_A": [5.0722, 4.9261, 14.4618], "angles_deg": [90.0, 90.0, 90.0]}, "primitive_vectors_A": [[5.0722, 0.0, 0.0], [0.0, 4.9261, 0.0], [0.0, 0.0, 14.4618]], "fractional_sites": [["Zr", 0.1561, 0.25, 0.0982], ["Zr", 0.3439, 0.75, 0.5982], ["Zr", 0.8439, 0.75, 0.9018], ["Zr", 0.6561, 0.25, 0.4018], ["Au", 0.1566, 0.25, 0.2986], ["Au", 0.3434, 0.75, 0.7986], ["Au", 0.8434, 0.75, 0.7014], ["Au", 0.6566, 0.25, 0.2014], ["Au", 0.1608, 0.25, 0.4998], ["Au", 0.3392, 0.75, 0.9998], ["Au", 0.8392, 0.75, 0.5002], ["Au", 0.6608, 0.25, 0.0002], ["Au", 0.1603, 0.25, 0.8991], ["Au", 0.3397, 0.75, 0.3991], ["Au", 0.8397, 0.75, 0.1009], ["Au", 0.6603, 0.25, 0.6009], ["Au", 0.1763, 0.25, 0.6965], ["Au", 0.3237, 0.75, 0.1965], ["Au", 0.8237, 0.75, 0.3035], ["Au", 0.6763, 0.25, 0.8035]]}, "notes_on_the_results": {"doubts": ["In r²SCAN with spin–orbit coupling the Hall tensor's terms change sharply with energy, which our row of energies may not resolve, so at 295 K it may be 10% off or more."]}, "run_times": ["r²SCAN relaxation of the crystal, with a search for lower electronic states, in our DFT code (20 atoms): 512 s on 32 vCPUs (Intel Xeon).", "r²SCAN Fermi sheets at 295 K, with their orbits in a magnetic field, in our DFT code (20 atoms): 904 s on 16 vCPUs (AMD EPYC 9755).", "r²SCAN Fermi sheets at 0 K, with their orbits in a magnetic field, in our DFT code, 2 runs (20 atoms): 124 to 201 s each on 16 vCPUs (AMD EPYC, AMD EPYC 9755).", "PBEsol Fermi sheets at 295 K, with their orbits in a magnetic field, in our DFT code (20 atoms): 952 s on 16 vCPUs (Intel Xeon).", "LAK Fermi sheets at 295 K, with their orbits in a magnetic field, in our DFT code (20 atoms): 222 s on 16 vCPUs (AMD EPYC).", "HSE06 Fermi sheets at 295 K, with their orbits in a magnetic field, in our DFT code (20 atoms): 363 s on 16 vCPUs (AMD EPYC 9R45).", "r²SCAN with spin–orbit coupling Fermi sheets at 295 K, with their orbits in a magnetic field, in our DFT code, in which at least one calculation stopped for want of memory: 471 s on 16 vCPUs (AMD EPYC).", "r²SCAN with spin–orbit coupling Fermi sheets at 295 K, with their orbits in a magnetic field, in our DFT code (20 atoms): 209 s on 16 vCPUs (AMD EPYC).", "r²SCAN with spin–orbit coupling Fermi sheets at 295 K, for the sum over their triangles, in our DFT code (20 atoms): 282 s on 16 vCPUs (AMD EPYC).", "r²SCAN with spin–orbit coupling Fermi sheets at 295 K, for the sum over their triangles, in our DFT code, in which at least one calculation stopped for want of memory (20 atoms): 816 s on 16 vCPUs (Intel Xeon).", "r²SCAN with spin–orbit coupling Fermi sheets at 295 K, for the sum over their triangles, in our DFT code (20 atoms): 2,764 s on 32 vCPUs (Intel Xeon)."]}